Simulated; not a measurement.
{"formula": "ZnO", "space_group": "P6_3mc", "property": "point defect", "of": {"defect": "Ce on Zn's site"}, "method": {"name": "HSE06 supercell at one k-point, with the atoms relaxed from where r²SCAN left them after a search in PBEsol, and corrected for its size, with r²SCAN's changes of energy in a larger supercell of 140 atoms", "program": "VASP 6.6.1, with our DFT code for the band gap and the permittivities, and pydefect 0.10.1 for the correction", "known_error": "Levels of a 4f shell weren't checked against measurement, but in r²SCAN Eu's lay 1.1 and 2.9 eV nearer the valence band, in two crystals, than an empirical model of spectra puts them; those tests had no larger supercell and no relaxation in the hybrid. This method failed a later check on impurities of many sorts, though it would have passed without the cases in Ge. It missed 11 of 52 measured levels, and we allowed at most a fifth. With each missed one put at a band edge, it was off by 17% of the gap on average, and a guess of mid-gap by 24%. That leaves out 54 more, which it hadn't settled or hadn't been run for. Of the 33 in hosts other than Ge it missed 2, and was off by 9%, against that guess's 24%."}, "notes": ["Charges from +2 to 0 were calculated, in a supercell of 72 atoms whose images lie 9.7 Å apart. There, at one mean-value k-point, away from Γ, VASP relaxed eleven defect structures with PBEsol, and then, with r²SCAN, the best at each charge that the defect held. A relaxation stops, often at its first step in the second functional, once it is predicted to gain under 4 meV more in the first or 8 meV in the second, and that gain is counted. One that runs out of steps may have up to 50 meV left. The size correction (after Kumagai and Oba) uses a static permittivity of 8.8 to 9.7 by axis.", "The remaining notes are on the crystal's structure and ground state.", "The gap of an oxide of Zn, Cd, In or tetravalent Sn in r²SCAN is often half the real one."], "caution": "Some of these results are doubtful; see the notes after them.", "values": {"stable_charges": null, "transition_levels": null}, "structure": {"cell": {"a": 3.235, "c": 5.212}, "sites": [["Zn", "2b", "1/3", "2/3", 0], ["O", "2b", "1/3", "2/3", 0.3795]], "relaxed_in": "r²SCAN", "starting_structure": "a measured one from the Crystallography Open Database"}, "ground_state": {"method": "r²SCAN", "program": "our DFT code", "energy_above_hull_meV_per_atom": 0, "magnetic_order": "none"}, "notes_on_the_results": {"notes": ["VASP then relaxed the perfect cell and three of the defect's structures in HSE06, on the same lattice. The perfect cell's atoms hardly moved. The valence-band top is the perfect cell's highest level, moved by r²SCAN's step from its k-point to the true top, and the gap of 2.5 eV is HSE06's by our DFT code.", "With r²SCAN, VASP also relaxed the states that are stable or nearly so in a larger supercell, of 140 atoms whose images lie 12.4 Å apart, and corrected them likewise. That changed their energies by −0.09 eV at +2 and −0.13 eV at +1. HSE06 wasn't run in that cell, and its energies at those charges are given the same changes.", "Its levels in HSE06 aren't settled, since not every run finished soundly.", "Counting from the valence-band top, the study from r²SCAN's energies, in the same gap, has (+2/+1) at 1.66 eV; (+1/0) not settled.", "These further numbers aren't settled. By HSE06's own states, at +2 and +1, (+2/+1) lies 1.19 eV below the conduction-band bottom.", "This defect has settled charges or levels only in r²SCAN, so no other functional confirms them.", "Across a series of dopants on Zn's site in this crystal, r²SCAN and HSE06 mostly agree on the trend of the levels that both give as values. Among 14 dopants, 63 pairs of those levels have the same charges and lie at least 5% of the gap apart in some functional, and both put 62 of these pairs in the same order. That leaves out any level that one of them doesn't settle, on which they may agree less. On whether a dopant can turn positive, negative, both or neither anywhere in the gap, they agree for 13 of the 13 whose stable charges both give. DD-RSH-CAM has too few of those levels to be compared."]}, "run_times": {"this_property": ["Our DFT code, r²SCAN single point (4 atoms, 245 k-points): 4 s on 4 vCPUs (Intel Xeon Platinum 8488C).", "Our DFT code, HSE06 single point with band energies (4 atoms, 405 k-points, bands at 1 k-point): 16 s on 16 vCPUs (AMD EPYC).", "Our DFT code, r²SCAN single point with band energies (4 atoms, 486 k-points, bands at 4 k-points): 6 s on 4 vCPUs (Intel Xeon Platinum 8488C).", "Our DFT code, r²SCAN DFPT Γ-point phonons, permittivity and Born charges with their ground state (4 atoms, 600 k-points, further k-points of its own for the field's response): 44 s on 4 vCPUs (Intel Xeon).", "pydefect, finite-size charge corrections, 11 runs: 2 to 3 s each on 4 vCPUs, summing to 29 s.", "Its runs, timed or not, include those on the perfect crystal, and the semilocal search for the defect's structures."]}}